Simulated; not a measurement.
{"series": "Core levels after adsorption of ammonia and the methylamines on amorphous Al₂O₃ with 7.2 OH per nm²", "what_changes": "the number of methyl groups", "about": "These values are gathered from the members' own records, and the series may have further members that aren't given here. A pair of members is compared in the methods that have both. The methods disagree on it if two put it in opposite orders, each by more than any stated margin, and it's otherwise too close to tell if one is within that margin. Signs are counted likewise. A percentage is null where the mean size is within the margin. Agreement between methods doesn't show that they're right.", "quantities": [{"quantity": "N 1s binding energy from the clean face's vacuum level, in eV", "methods_and_checks": ["Plane-wave PAW DFT in VASP 6.6.1, as the difference of total energies with and without a core hole, corrected on a surface for the hole's periodic images. Each functional takes the same structure, which r²SCAN+rVV10 in our DFT code relaxed, mostly from a learned potential's proposal. Each element's binding energies are tied to one measured line, so the functionals' agreement on their size shows little, and it's their changes between members that test them. The runs have a frozen core, and on our test molecules r²SCAN's 2p shifts of Al, Si, P and S were on average 6 to 7% larger than all-electron PySCF's, by up to 0.6 eV, and some metals' were off by as large a share or more. A small shift whose initial- and final-state parts nearly cancel can be off by a larger one. A member with unlike atoms of an element gives the sort that its note names. Unless the quantity names an element, that atom can be of another element from one member to the next, as the one that binds comes first. Outside metals each face has its own zero, its vacuum level, so a change of binding energy between faces includes that of their potentials, and spectra wouldn't show it as it stands. Members can differ in their site and coverage, and their own records have the known errors."], "members": [{"member": "NH3", "note": "1s of N in NH3, bonded to 3 H, and to Al of the surface", "r²SCAN": 406.72, "HSE06": 406.78, "PBEsol": 406.61}, {"member": "MeNH2", "note": "1s of N in MeNH2, bonded to 2 H and C, and to Al of the surface", "r²SCAN": 406.2, "HSE06": 406.28, "PBEsol": 406.16}, {"member": "HNMe2", "note": "1s of N in HNMe2, bonded to H and 2 C, and to Al of the surface", "r²SCAN": 405.89, "HSE06": 405.97, "PBEsol": 405.92}, {"member": "NMe3", "note": "1s of N in NMe3, bonded to 3 C, and to Al of the surface", "r²SCAN": 405.75, "HSE06": 405.84, "PBEsol": 405.85}], "agreement": {"margin": 0.1, "all methods": {"on_each_member's_sign": {"agree": 4, "disagree": 0}, "on_each_pair's_order": {"agree": 5, "disagree": 0, "too_close_to_tell": 1}}, "HSE06 against r²SCAN": {"on_each_member's_sign": {"agree": 4, "disagree": 0}, "on_each_pair's_order": {"agree": 6, "disagree": 0}, "mean_difference": 0.0775, "mean_absolute_difference_as_percent_of_the_mean_size": 0.0, "mean_absolute_difference_in_changes_between_members_as_percent_of_their_mean_size": 2.8}, "PBEsol against r²SCAN": {"on_each_member's_sign": {"agree": 4, "disagree": 0}, "on_each_pair's_order": {"agree": 5, "disagree": 0, "too_close_to_tell": 1}, "mean_difference": -0.005, "mean_absolute_difference_as_percent_of_the_mean_size": 0.0, "mean_absolute_difference_in_changes_between_members_as_percent_of_their_mean_size": 21.7}}}, {"quantity": "shift of the named atom's line from the free molecule's, in eV", "methods_and_checks": ["Plane-wave PAW DFT in VASP 6.6.1, as the difference of total energies with and without a core hole, corrected on a surface for the hole's periodic images. Each functional takes the same structure, which r²SCAN+rVV10 in our DFT code relaxed, mostly from a learned potential's proposal. Each element's binding energies are tied to one measured line, so the functionals' agreement on their size shows little, and it's their changes between members that test them. The runs have a frozen core, and on our test molecules r²SCAN's 2p shifts of Al, Si, P and S were on average 6 to 7% larger than all-electron PySCF's, by up to 0.6 eV, and some metals' were off by as large a share or more. A small shift whose initial- and final-state parts nearly cancel can be off by a larger one. A member with unlike atoms of an element gives the sort that its note names. Unless the quantity names an element, that atom can be of another element from one member to the next, as the one that binds comes first. Outside metals each face has its own zero, its vacuum level, so a change of binding energy between faces includes that of their potentials, and spectra wouldn't show it as it stands. Members can differ in their site and coverage, and their own records have the known errors."], "members": [{"member": "NH3", "note": "1s of N in NH3, bonded to 3 H, and to Al of the surface; counted from free NH3's N bonded to 3 H", "r²SCAN": 1.2, "HSE06": 1.26, "PBEsol": 1.09}, {"member": "MeNH2", "note": "1s of N in MeNH2, bonded to 2 H and C, and to Al of the surface; counted from free MeNH2's N bonded to 2 H and C", "r²SCAN": 1.11, "HSE06": 1.17, "PBEsol": 1.02}, {"member": "HNMe2", "note": "1s of N in HNMe2, bonded to H and 2 C, and to Al of the surface; counted from free HNMe2's N bonded to H and 2 C", "r²SCAN": 1.03, "HSE06": 1.09, "PBEsol": 0.96}, {"member": "NMe3", "note": "1s of N in NMe3, bonded to 3 C, and to Al of the surface; counted from free NMe3's N bonded to 3 C", "r²SCAN": 1.0, "HSE06": 1.06, "PBEsol": 0.93}], "agreement": {"margin": 0.1, "all methods": {"on_each_member's_sign": {"agree": 4, "disagree": 0}, "on_each_pair's_order": {"agree": 2, "disagree": 0, "too_close_to_tell": 4}}, "HSE06 against r²SCAN": {"on_each_member's_sign": {"agree": 4, "disagree": 0}, "on_each_pair's_order": {"agree": 3, "disagree": 0, "too_close_to_tell": 3}, "mean_difference": 0.06, "mean_absolute_difference_as_percent_of_the_mean_size": 5.5, "mean_absolute_difference_in_changes_between_members_as_percent_of_their_mean_size": 0.0}, "PBEsol against r²SCAN": {"on_each_member's_sign": {"agree": 4, "disagree": 0}, "on_each_pair's_order": {"agree": 2, "disagree": 0, "too_close_to_tell": 4}, "mean_difference": -0.085, "mean_absolute_difference_as_percent_of_the_mean_size": 7.8, "mean_absolute_difference_in_changes_between_members_as_percent_of_their_mean_size": 20.6}}}, {"quantity": "shift from the substrate's own line, of a surface atom that the species has changed, in eV", "methods_and_checks": ["Plane-wave PAW DFT in VASP 6.6.1, as the difference of total energies with and without a core hole, corrected on a surface for the hole's periodic images. Each functional takes the same structure, which r²SCAN+rVV10 in our DFT code relaxed, mostly from a learned potential's proposal. Each element's binding energies are tied to one measured line, so the functionals' agreement on their size shows little, and it's their changes between members that test them. The runs have a frozen core, and on our test molecules r²SCAN's 2p shifts of Al, Si, P and S were on average 6 to 7% larger than all-electron PySCF's, by up to 0.6 eV, and some metals' were off by as large a share or more. A small shift whose initial- and final-state parts nearly cancel can be off by a larger one. A member with unlike atoms of an element gives the sort that its note names. Unless the quantity names an element, that atom can be of another element from one member to the next, as the one that binds comes first. Outside metals each face has its own zero, its vacuum level, so a change of binding energy between faces includes that of their potentials, and spectra wouldn't show it as it stands. Members can differ in their site and coverage, and their own records have the known errors."], "members": [{"member": "NH3", "note": "2p3/2 of surface Al bonded to 5 O, and to N of the species", "r²SCAN": 0.65, "HSE06": 0.65, "PBEsol": 0.62}, {"member": "MeNH2", "note": "2p3/2 of surface Al bonded to 5 O, and to N of the species", "r²SCAN": 0.54, "HSE06": 0.55, "PBEsol": 0.51}, {"member": "HNMe2", "note": "2p3/2 of surface Al bonded to 5 O, and to N of the species", "r²SCAN": 0.54, "HSE06": 0.55, "PBEsol": 0.51}, {"member": "NMe3", "note": "2p3/2 of surface Al bonded to 5 O, and to N of the species", "r²SCAN": 0.58, "HSE06": 0.61, "PBEsol": 0.55}], "agreement": {"margin": 0.1, "all methods": {"on_each_member's_sign": {"agree": 4, "disagree": 0}, "on_each_pair's_order": {"agree": 0, "disagree": 0, "too_close_to_tell": 6}}, "HSE06 against r²SCAN": {"on_each_member's_sign": {"agree": 4, "disagree": 0}, "on_each_pair's_order": {"agree": 0, "disagree": 0, "too_close_to_tell": 6}, "mean_difference": 0.0125, "mean_absolute_difference_as_percent_of_the_mean_size": 2.2, "mean_absolute_difference_in_changes_between_members_as_percent_of_their_mean_size": null}, "PBEsol against r²SCAN": {"on_each_member's_sign": {"agree": 4, "disagree": 0}, "on_each_pair's_order": {"agree": 2, "disagree": 0, "too_close_to_tell": 4}, "mean_difference": -0.03, "mean_absolute_difference_as_percent_of_the_mean_size": 5.2, "mean_absolute_difference_in_changes_between_members_as_percent_of_their_mean_size": null}}}, {"quantity": "C 1s binding energy from the clean face's vacuum level, in eV", "methods_and_checks": ["Plane-wave PAW DFT in VASP 6.6.1, as the difference of total energies with and without a core hole, corrected on a surface for the hole's periodic images. Each functional takes the same structure, which r²SCAN+rVV10 in our DFT code relaxed, mostly from a learned potential's proposal. Each element's binding energies are tied to one measured line, so the functionals' agreement on their size shows little, and it's their changes between members that test them. The runs have a frozen core, and on our test molecules r²SCAN's 2p shifts of Al, Si, P and S were on average 6 to 7% larger than all-electron PySCF's, by up to 0.6 eV, and some metals' were off by as large a share or more. A small shift whose initial- and final-state parts nearly cancel can be off by a larger one. A member with unlike atoms of an element gives the sort that its note names. Unless the quantity names an element, that atom can be of another element from one member to the next, as the one that binds comes first. Outside metals each face has its own zero, its vacuum level, so a change of binding energy between faces includes that of their potentials, and spectra wouldn't show it as it stands. Members can differ in their site and coverage, and their own records have the known errors."], "members": [{"member": "MeNH2", "note": "1s of C in MeNH2, bonded to 3 H and N", "r²SCAN": 291.8, "HSE06": 291.84, "PBEsol": 291.69}, {"member": "HNMe2", "note": "1s of C in HNMe2, bonded to 3 H and N", "r²SCAN": 291.45, "HSE06": 291.49, "PBEsol": 291.35}, {"member": "NMe3", "note": "1s of C in NMe3, bonded to 3 H and N", "r²SCAN": 291.18, "HSE06": 291.23, "PBEsol": 291.09}], "agreement": {"margin": 0.1, "all methods": {"on_each_member's_sign": {"agree": 3, "disagree": 0}, "on_each_pair's_order": {"agree": 3, "disagree": 0}}, "HSE06 against r²SCAN": {"on_each_member's_sign": {"agree": 3, "disagree": 0}, "on_each_pair's_order": {"agree": 3, "disagree": 0}, "mean_difference": 0.0433, "mean_absolute_difference_as_percent_of_the_mean_size": 0.0, "mean_absolute_difference_in_changes_between_members_as_percent_of_their_mean_size": 1.6}, "PBEsol against r²SCAN": {"on_each_member's_sign": {"agree": 3, "disagree": 0}, "on_each_pair's_order": {"agree": 3, "disagree": 0}, "mean_difference": -0.1, "mean_absolute_difference_as_percent_of_the_mean_size": 0.0, "mean_absolute_difference_in_changes_between_members_as_percent_of_their_mean_size": 3.2}}}]}